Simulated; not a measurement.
{"formula": "ZrSiO4", "space_group": "I4_1/amd", "property": "the elastic constants, and the bulk, shear and Young's moduli, in a hybrid", "method": {"name": "small strains in a hybrid, starting from the crystal as relaxed in PBE0", "program": "dft", "run_in": "PBE0", "as_run": ["The DFT code strained the relaxed crystal in PBE0. Its stresses are corrected for a coarse k-mesh by runs of r²SCAN."], "in_general": "The crystal is strained slightly along each independent direction, in the hybrid that relaxed it and its own magnetic order. Each cell's atoms are relaxed on a coarse k-mesh, and r²SCAN's change of stress on a fine one corrects for that, except in a magnetic or correlated insulator, or where a strain nearly closes r²SCAN's gap. The moduli are Hill's means at 0 K. The DFT code relaxes the crystal and each strained cell's atoms, and gives the stresses. Our own scripts combine them and fit the constants."}, "notes": ["The DFT code strained the relaxed crystal in PBE0. Its stresses are corrected for a coarse k-mesh by runs of r²SCAN."], "structure": {"origin_choice": 2, "cell": {"a": 6.613, "c": 5.97}, "sites": [["Zr", "4a", 0, 0.75, 0.125], ["Si", "4b", 0, 0.25, 0.375], ["O", "16h", 0, 0.0662, 0.1952]], "relaxed_in": "PBE0", "starting_structure": "a measured one from the Crystallography Open Database"}, "values": {"bulk_modulus_in_GPa": 229, "shear_modulus_in_GPa": 108, "Young's_modulus_in_GPa": 279}, "notes_on_the_results": {"notes": ["Elastic constants in GPa (atoms relaxed under strains of about 1%, x along a and y in the plane of a and b): C₁₁ = 418, C₁₂ = 66.7, C₁₃ = 157, C₃₃ = 492, C₄₄ = 111, C₆₆ = 49.7.", "A polycrystal, by Hill's mean: bulk modulus 229 GPa, shear modulus 108 GPa, Young's modulus 279 GPa, Poisson's ratio 0.30.", "Held at the hybrid's lattice and not its own, and with its atoms relaxed, r²SCAN gives a bulk modulus of 233 GPa and a shear modulus of 108 GPa."]}, "run_times": {"this_calculation": ["r²SCAN relaxation in a fixed cell for the elastic constants, 3 runs (12 atoms, 144 k-points): from 15 s to 41 s (both of those: 5 steps) on 4 vCPUs, summing to 74 s.", "r²SCAN relaxation in a fixed cell for the elastic constants, 2 runs (12 atoms, 144 k-points): 15 s (8 steps) and 41 s (7 steps) on 16 vCPUs (AMD EPYC).", "PBE0 relaxation in a fixed cell for the elastic constants, 4 runs (12 atoms, 3×3×3 k-mesh): from 27 s (3 steps) to 2.6 min (6 steps) on 16 vCPUs (AMD EPYC), summing to 5.5 min.", "r²SCAN single point for the elastic constants, 8 runs (12 atoms): from 2 s (3×3×3 k-mesh) to 10 s (144 k-points) on 4 vCPUs, summing to 41 s.", "Together these used 1.8 vCPU-hours."]}}